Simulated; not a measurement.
{"formula": "NH4Fe(HPO3)2", "space_group": "P6_3mc", "property": "altermagnetism and spin splitting", "method": {"name": "r²SCAN+U+rVV10 (U = 2.5 eV on Fe)", "program": "dft", "known_error": "Its classing of a given order agreed with a second analysis for all 137 antiferromagnets in our tests, so it is as sure as the calculated order and structure."}, "notes": ["The remaining notes are on the crystal's structure and ground state.", "In our tests on oxides, the gap in r²SCAN with a U missed measured ones by 0.5 eV on average, and was about as often too wide as too narrow.", "r²SCAN+U+rVV10 can choose the wrong magnetic order, or give one to a crystal that really has none."], "values": {"is_altermagnet": false, "largest_spin_moment_within_a_sphere_μB": 4.09, "best_other_order_less_best_altermagnet_meV_per_magnetic_atom": -9.6}, "structure": {"cell": {"a": 5.338, "c": 12.665}, "sites": [["N", "2b", "1/3", "2/3", 0], ["H", "2a", 0, 0, 0.2393], ["H", "2b", "1/3", "2/3", 0.0807], ["H", "2b", "1/3", "2/3", 0.5599], ["H", "6c", 0.2295, 0.7705, 0.972], ["Fe", "2b", "1/3", "2/3", 0.2965], ["P", "2a", 0, 0, 0.3491], ["P", "2b", "1/3", "2/3", 0.6705], ["O", "6c", 0.1566, 0.8434, 0.3893], ["O", "6c", 0.4921, 0.5079, 0.703]], "relaxed_in": "r²SCAN+U+rVV10 (U = 2.5 eV on Fe)", "starting_structure": "a calculated one from the Materials Cloud three-dimensional crystals database, as copied in the data set Massive Atomic Diversity"}, "ground_state": {"method": "r²SCAN+U+rVV10", "program": "dft", "energy_above_hull_meV_per_atom": 37, "magnetic_order": "antiferromagnetic"}, "notes_on_the_results": {"notes": ["In the calculated order, spins are opposed in 2/3 of the Fe–Fe pairs at 5.34 Å and in 1/3 at 7.04 Å. The real crystal's pattern can be another.", "It isn't an altermagnet, since a translation takes one spin's atoms to the other's, which makes the two spins' bands the same at every k-point. Of the orders that were searched, the best altermagnet lies 9.6 meV per Fe higher. That compares the best order of each sort on the structure and k-points of the search's rougher runs, and so leaves out what each gains by relaxing."]}}